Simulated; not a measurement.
{"formula": "SrRh(PO4)2", "space_group": "C2/m", "property": "effective masses", "method": {"name": "r²SCAN without spin–orbit coupling or phonons, as the bare bands' conductivity masses, averaged over each edge's carriers at 300 K", "program": "The DFT code and BoltzTraP2 26.3.1", "known_error": "We have no test on magnets or on bands as narrow as its electrons' and holes', whose masses depend strongly on the functional, and whose real carriers often hop as small polarons."}, "notes": ["A carrier's mass is the harmonic mean over directions.", "The distance to the next band is the least at one k-point, among the states within 0.1 eV of the edge.", "The moments are held in their order, which a real crystal may have lost at 300 K. Another order, even of nearly the same energy, can halve or double a heavy mass.", "Values are capped at 50 mₑ. A heavier mass is only rough, and the interpolation's noise can make it far too light.", "The remaining notes are on the crystal's structure and ground state.", "r²SCAN can choose the wrong magnetic order, or give one to a crystal that really has none."], "caution": "Some of these results are doubtful; see the notes after them.", "structure": {"cell": {"a": 7.87, "b": 5.214, "c": 7.436, "beta": 94.79}, "sites": [["Sr", "2a", 0, 0, 0], ["Rh", "2c", 0, 0, 0.5], ["P", "4i", 0.3722, 0, 0.712], ["O", "4i", 0.2444, 0, 0.5418], ["O", "4i", 0.3039, 0, 0.8953], ["O", "8j", 0.0162, 0.2555, 0.3007]], "relaxed_in": "r²SCAN", "starting_structure": "a calculated one from the Alexandria database"}, "values": {"electron_mass_mₑ": 7.8, "electron_masses_by_direction_mₑ": {"along b": 2.7, "along a": "over 50", "normal to the ab plane": "over 50"}, "electron_density_of_states_mass_mₑ": 12, "effective_density_of_conduction_states_at_300_K_per_cm3": 1e+21, "distance_to_the_next_conduction_band_of_its_spin_eV": 1.82, "hole_mass_mₑ": 5.1, "hole_masses_by_direction_mₑ": {"along b": 1.8, "along c": 30, "normal to the bc plane": "over 50"}, "hole_density_of_states_mass_mₑ": 10, "effective_density_of_valence_states_at_300_K_per_cm3": 8e+20, "distance_to_the_next_valence_band_of_its_spin_eV": 0.17}, "ground_state": {"method": "r²SCAN", "program": "dft", "energy_above_hull_meV_per_atom": 28, "magnetic_order": "antiferromagnetic"}, "notes_on_the_results": {"notes": ["Electrons: 2.67 mₑ along b, 100 along a and 1500 normal to the ab plane, with a harmonic mean of 7.80. Their density-of-states mass, with all bands and valleys, is 11.7 mₑ. At the edge's own wavevector, the next band of its spin lies 1.82 eV higher. Among the states within 0.1 eV of the edge, that vertical distance is no smaller.", "Holes: 1.82 mₑ along b, 30.2 along c and 300 normal to the bc plane, with a harmonic mean of 5.12. Their density-of-states mass, with all bands and valleys, is 10.0 mₑ. At the edge's own wavevector, the next band of its spin lies 0.23 eV lower. Among the states within 0.1 eV of the edge, that vertical distance falls to about 0.17 eV.", "The gap of these bands, 0.20 eV, is well under HSE06's, 1.58, but HSE06 can overstate the gaps of such compounds, so either may be the nearer.", "The real crystal may be a metal, without these band edges.", "The magnetic cell is twice as large as the crystal's primitive cell. That folds the bands, so the next band can be the same one, brought from another wavevector.", "The remaining notes are on the crystal's structure and ground state.", "Without a U, the gap in r²SCAN of a compound with moments on an open d shell can be several times too narrow.", "The ground state leaves out spin–orbit coupling, which is strong on Rh, and can change or remove the moments, and with them the order and any gap."]}, "run_times": {"this_property": ["r²SCAN single point with band energies, 5 runs (24 atoms, 128 k-points, spin-polarised): from 13 s (bands at 1 k-point) to 53 s (bands at 320 k-points) on 16 vCPUs (AMD EPYC), summing to 3.0 min.", "BoltzTraP2, band interpolation and Boltzmann transport (24 atoms, 8 bands, 211 irreducible k-points): 4 s on 4 vCPUs (AMD EPYC).", "Together these used 49 vCPU-minutes."]}}